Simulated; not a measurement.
{"formula": "YOF", "space_group": "F-43m", "property": "Seebeck coefficient against doping and temperature", "of": {"carriers": "electrons"}, "method": {"name": "Boltzmann equation at a constant relaxation time, on HSE06's bands with spin–orbit coupling, as our own script fitted them to its levels and r²SCAN's", "program": "The DFT code and BoltzTraP2 26.3.1", "known_error": "In our only tests with gaps over 1 eV in r²SCAN, on three oxides and TiCoSb, whose gaps reach 2.2 eV, it fell short of all 14 measured coefficients, typically by a third."}, "notes": ["BoltzTraP2 interpolated the bands from 184 k-points that symmetry leaves distinct, and misses further points near the edges by about 1 meV.", "Each mass is that of one parabolic band with as many electrons and the same conductivity or Seebeck coefficient.", "While one sign of carrier conducts, the coefficient depends on how the relaxation time changes with energy, and not on its length. The second set of values has scattering in proportion to the density of states, which in doped crystals missed measurements by more, nearly always falling short, and sometimes had the wrong sign.", "Doping only moves the Fermi level in the static crystal's bands, which is crude at 10²¹ per cm³. Phonon drag and polarons are left out, and whether the crystal can be so doped or so heated isn't calculated.", "The remaining notes are on the crystal's structure and ground state.", "The gap in r²SCAN is typically 20 to 30% too narrow, by our tests."], "caution": "Some of these results are doubtful; see the notes after them.", "structure": {"cell": {"a": 5.382}, "sites": [["Y", "4a", 0, 0, 0], ["O", "4c", 0.25, 0.25, 0.25], ["F", "4d", 0.75, 0.75, 0.75]], "relaxed_in": "r²SCAN", "starting_structure": "a calculated one from the Materials Project"}, "values": {"net_doping_per_cm3": [1e+18, 1e+19, 1e+20, 1e+21], "seebeck_coefficient_microvolt_per_K": {"300 K": [-674, -476, -281, -112], "600 K": [-769, -571, -374, -188], "900 K": [-826, -628, -430, -239]}, "seebeck_coefficient_with_scattering_by_density_of_states_microvolt_per_K": {"300 K": [-622, -424, -232, -72], "600 K": [-709, -511, -314, -130], "900 K": [-762, -564, -367, -177]}, "conductivity_over_relaxation_time_1e18_per_ohm_m_s": {"300 K": [0.014, 0.14, 1.4, 13], "600 K": [0.013, 0.13, 1.3, 12], "900 K": [0.012, 0.12, 1.2, 11]}, "fermi_level_above_the_conduction_band_bottom_eV": {"300 K": [-0.14, -0.08, -0.02, 0.08], "600 K": [-0.33, -0.21, -0.09, 0.05], "900 K": [-0.56, -0.38, -0.2, 0.0]}, "conductivity_mass_in_electron_masses": {"300 K": [2.0, 2.0, 2.0, 2.1], "600 K": [2.2, 2.2, 2.2, 2.3], "900 K": [2.4, 2.4, 2.4, 2.5]}, "seebeck_mass_in_electron_masses": {"300 K": [4.1, 4.1, 4.1, 4.1], "600 K": [4.2, 4.2, 4.2, 4.3], "900 K": [4.4, 4.4, 4.4, 4.5]}, "highest_power_factor_over_relaxation_time_1e10_W_per_m_K2_s": {"300 K": 17, "600 K": 44, "900 K": 64}, "doping_at_that_power_factor_per_cm3": {"300 K": 7e+20, "600 K": 1e+21, "900 K": 1e+21}, "seebeck_coefficient_at_that_power_factor_microvolt_per_K": {"300 K": -135, "600 K": -188, "900 K": -239}, "gap_of_these_bands_eV": 7.52}, "ground_state": {"method": "r²SCAN", "program": "dft", "energy_above_hull_meV_per_atom": 47, "magnetic_order": "none"}, "notes_on_the_results": {"notes": ["The bands are r²SCAN's, corrected by a fit to HSE06's own levels at 58 k-points. Near the edges the fit misses a point that is left out of it by about 1 meV, on average.", "The bands have a gap of 7.52 eV, against a gap of 6.29 eV in r²SCAN with spin–orbit coupling.", "Within 0.3 eV of their bottom, the conduction bands have minima at X (3 valleys) and at Γ (one valley, 0.15 eV higher). Valleys with a barrier of under 15 meV between them count as one.", "The highest power factor is sought among the dopings of 10¹⁷ to 10²¹ per cm³ that give the coefficient the carriers' own sign, and leave the Fermi level within 0.5 eV of the gap. At 600 and 900 K it is still rising at one of those limits.", "The remaining notes are on the crystal's structure and ground state.", "The crystal lies 47 meV per atom above another structure of this formula, a measured one (COD 2106385) in space group R-3m."]}, "run_times": {"this_property": ["r²SCAN+SOC single point with band energies, 4 runs (3 atoms, 6×6×6 k-mesh): from 5 s (bands at 10 k-points) to 13 s (bands at 171 k-points) on 4 vCPUs, summing to 31 s.", "Gaussian-process model of a hybrid's correction to the bands, 3 runs: 2 s each on 4 vCPUs (Intel Xeon), summing to 6 s.", "HSE06+SOC single point with band energies, 2 runs (3 atoms, 5×5×5 k-mesh, light settings): 16 s (bands at 28 k-points) and 19 s (bands at 20 k-points) on 16 vCPUs (AMD EPYC).", "BoltzTraP2, band interpolation and Boltzmann transport (3 atoms, 12 bands, 184 irreducible k-points): 21 s on 4 vCPUs (Intel Xeon).", "BoltzTraP2, band interpolation and search for valleys (3 atoms, 12 bands, 184 irreducible k-points): 6 s on 4 vCPUs (Intel Xeon).", "Together these used 14 vCPU-minutes."]}}